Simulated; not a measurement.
{"formula": "Rb3Ba2UO6", "space_group": "C2/m", "property": "magnetic ground state among collinear orders", "method": {"name": "r²SCAN+U (U = 1 eV on uranium)", "program": "dft", "known_error": "On oxides and halides of Ce and uranium we have tested it on only two measured magnets, which are too few to give its error."}, "notes": ["The moments are spins alone, and a site's is that within a sphere whose radius is about 0.4 of its atom's shortest bond.", "The values with spin–orbit coupling rest on a further run, with no atom moved and the spins started along c. All the others leave it out. A small change in an actinide's spin doesn't show that the coupling matters little.", "The moments on uranium are the spins alone, without the orbital moment, which opposes the spin and is usually as large or larger. The real moments on uranium, and their order, may be quite different, or they may vanish.", "In our tests on UO₂, CeO₂ and CeF₃, the gap in r²SCAN+U was about 1 to 3 eV too narrow (against the measured gaps in Chen and Kaltsoyannis, J. Phys. Chem. C 126, 11426, 2022; Lukens et al., Chemical Science, 2023; and Itoh et al., Journal of Luminescence, 2009).", "With spin–orbit coupling a gap in r²SCAN+U is usually too narrow, so it needn't be nearer the real one than the gap without."], "caution": "Some of these results are doubtful; see the notes after them.", "structure": {"cell": {"a": 6.618, "b": 11.459, "c": 6.842, "beta": 108.88}, "sites": [["Rb", "2a", 0, 0, 0], ["Rb", "4g", 0, 0.3361, 0], ["Ba", "4h", 0, 0.1668, 0.5], ["U", "2d", 0, 0.5, 0.5], ["O", "4i", 0.2861, 0, 0.6866], ["O", "8j", 0.2003, 0.362, 0.6869]], "relaxed_in": "r²SCAN+U (U = 1 eV on uranium)", "starting_structure": "a calculated one from the Alexandria database"}, "values": {"magnetic_order": "ferromagnetic", "kind_of_order_is_decided_in_this_method": false, "net_moment_μB_per_formula_unit": 1.0, "magnetisation_T": 0.047, "site_moments_μB": {"U": 0.91}, "with_spin_orbit": {"sizes_of_spin_moments_μB": {"U": 0.85}, "net_spin_moment_μB_per_formula_unit": 0.94}, "without_it_on_the_same_k_points": {"sizes_of_spin_moments_μB": {"U": 0.91}, "net_spin_moment_μB_per_formula_unit": 1.0}, "list_of_orders": [{"order": "spins opposed in none of the U–U pairs at 6.62 Å and all at 6.84 Å", "energy_meV_per_magnetic_atom": 0.0}, {"order": "parallel spins", "energy_meV_per_magnetic_atom": 0}, {"order": "spins opposed in 2/3 of the U–U pairs at 6.62 Å and all at 6.84 Å", "energy_meV_per_magnetic_atom": 0.0}, {"order": "spins opposed in 2/3 of the U–U pairs at 6.62 Å and none at 6.84 Å", "energy_meV_per_magnetic_atom": 0.1}]}, "ground_state": {"method": "r²SCAN+U", "program": "dft", "energy_above_hull_meV_per_atom": 0}, "notes_on_the_results": {"notes": ["By their coarse meshes of k-points, the list's energies can be several meV off.", "The lowest orders that were compared lie within 1 meV per magnetic atom of each other, so in this method the crystal would order only below about 10 K, if at all, unless other pairs of spins couple more strongly.", "The magnetic order is undecided, since the lowest states are too close to rank with confidence. One of them has opposed spins and no net moment, and the values are for another.", "This is the lowest state found from seven collinear starts. The list's distances and energies, per U, are from rougher runs with fewer k-points, on the structure relaxed from parallel spins. With the full k-points, and relaxed only where that promised a gain, the best other state lies within 0.1 meV per U of it. The list leaves out the state without moments, which lies at +838.", "The electrons with a U may settle in several states, and this is the lowest that a search found in this cell."]}}